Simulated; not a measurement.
{"formula": "PbPd2Pa2S6", "space_group": "P-1", "property": "refractive index and optical absorption", "method": {"name": "r²SCAN by independent particles, moved to HSE06's gap, without excitons, local fields, phonons or spin–orbit coupling", "program": "dft", "known_error": "In our tests on 54 crystals with direct gaps over 1.2 eV, it missed the refractive index measured below the gap by 3% on average, while Abbe numbers were about a quarter too high, and absorption near the edge was often only half the measured."}, "notes": ["If p, d or f levels of Pb and Pa form a band edge, spin–orbit coupling mixes them, which can brighten a weak or forbidden transition, though not one that parity forbids. r²SCAN misplaces the f levels of Pa, so the transitions from or to them are unreliable.", "The onsets share the error of HSE06's gap. In our three tests on gaps that end in an empty f level, HSE06 without spin–orbit coupling lay 0 to 1.1 eV above the measured optical gap.", "Coordinates of k are in the reciprocal axes of the conventional cell.", "The remaining notes are on the crystal's structure and ground state.", "Few compounds of Pa have been made, so a missing competing phase is likelier than usual.", "With spin–orbit coupling a gap in r²SCAN is usually too narrow, so it needn't be nearer the real one than the gap without."], "caution": "Some of these results are doubtful; see the notes after them.", "values": {"refractive_index_at_long_wavelengths": 3.25, "electronic_permittivity": 10.5, "refractive_index_at_589_nm": 3.7, "refractive_index_at_589_nm_by_polarisation": {"at 61° from b": 3.42, "at 23° from c": 3.95, "at 35° from a": 3.78}, "birefringence_at_long_wavelengths": 0.224, "birefringence_at_589_nm": 0.524, "abbe_number": null, "onset_of_direct_absorption_at_1_per_μm_eV": 1.66, "onset_above_band_gap_eV": 0.11, "onset_of_direct_absorption_at_10_per_μm_eV": 1.76, "direct_absorption_at_589_nm_per_μm": 37, "efficiency_of_an_ideal_solar_cell_0.5_μm_thick_by_direct_absorption_percent": 27.0}, "structure": {"cell": {"a": 6.986, "b": 7.012, "c": 7.353, "alpha": 62.64, "beta": 61.34, "gamma": 61.82}, "sites": [["Pb", "1a", 0, 0, 0], ["Pd", "2i", 0.4425, 0.7947, 0.6406], ["Pa", "2i", 0.3314, 0.3345, 0.0011], ["S", "2i", 0.0906, 0.7027, 0.7614], ["S", "2i", 0.2771, 0.5639, 0.2384], ["S", "2i", 0.4605, 0.0715, 0.7596]], "relaxed_in": "r²SCAN", "starting_structure": "a calculated one from the Alexandria database"}, "ground_state": {"method": "r²SCAN", "program": "dft", "energy_above_hull_meV_per_atom": 33, "magnetic_order": "none"}, "notes_on_the_results": {"notes": ["Every transition is moved up by 0.67 eV, which makes the least direct gap 1.66 eV, as in HSE06. The band gap in HSE06 is 1.55 eV, and without phonons nothing is absorbed between the two.", "The transition across r²SCAN's least direct gap, at a point near k = (0.24, 0.02, −0.04), is weak: its Kane energy 2|p|²/m is 0.16 eV, as a mean over polarisations. The first transition at that point whose mean Kane energy is 1 eV or more lies 2.65 eV higher.", "The polarisations' onsets lie close together: their spread, from where one reaches 1 per μm to where all do, is 0.05 eV.", "Up to 9 eV, the mean ε₂, smoothed by 0.1 eV, has peaks of 12 at 2.1 eV, 9.0 at 3.0 eV, 8.0 at 4.1 eV and 7.9 at 6.4 eV.", "Light of 589 nm lies above the direct gap, so the index there is the real part of a complex one, which we haven't tested and which can change fast with the wavelength. The mean index doesn't rise from 656 nm to 486, where it is 4.41 and 3.10, so it has no Abbe number.", "Sunlight (AM1.5G) offers 27.4 mA/cm² above the band gap of 1.55 eV, of which a film 500 nm thick on a mirror, with no reflection at its front, absorbs 23.6 by direct transitions. With only the radiative loss of a perfect absorber with that gap, a film's efficiency would be 27.0%.", "Spin–orbit coupling, which is left out, narrows the least direct gap by 0.16 eV, and may move the onsets by as much.", "The remaining notes are on the crystal's structure and ground state.", "Spin–orbit coupling narrows the gap in r²SCAN little, if at all. In our tests on such compounds of Pb, Bi or Po, that gap was typically 20 to 30% narrower than HSE06's, which may itself be too wide."]}, "run_times": {"this_property": ["HSE06 single point with band energies (11 atoms, 60 k-points, bands at 9 k-points): 7.7 min on 16 vCPUs (Intel Xeon).", "r²SCAN single point with independent-particle optics (11 atoms, 5×5×5 k-mesh, 140 bands, k·p interpolation between the k-points): 28 s on 16 vCPUs (AMD EPYC).", "r²SCAN single point with independent-particle optics (11 atoms, 5×5×5 k-mesh, 1 k-point for the optics, 51 empty bands): 26 s on 16 vCPUs (Intel Xeon).", "Together these used 2.3 vCPU-hours."]}}